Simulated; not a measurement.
{"formula": "Rb3Sc2PuS6", "space_group": "C2/m", "property": "orbital make-up of the electronic states", "method": {"name": "r²SCAN+rVV10, with Löwdin's projections of the states", "program": "our DFT code", "known_error": "In our tests on 61 crystals, our DFT code and VASP agreed within 0.05 eV on a centre and 1 point on a share nine times in ten, but another choice of orbitals often changes a share by 10 to 60% of itself, and typically moves a centre by 0.1 eV, or by 0.3 for an early metal's d and 0.7 for a metal's p."}, "notes": ["Our DFT code projects the states on free atoms' orbitals, made orthogonal by Löwdin's method, and our own script averages over energy, so counts and shares are approximate.", "A shell's centre is the mean energy of the middle 80% of its filled states, over all its element's atoms, and its marks are the means around their 10% and 90% points. Its count includes its share of the bonds, so a formally empty shell has one too.", "Energies are from the valence-band top, and states are counted down to −12 eV, or −17 for Rb 4p, Sc 3d, Pu 6d and S 3p. A shell may have gaps between its marks, so its centre is a mean and needn't be a level. Weight in a distant band can pull a mark far out, and the centre too.", "In reality the 5f states of Pu are much changed by spin–orbit coupling and by correlation, which are left out, so their figures are only a rough guide.", "The shares of the highest filled and the lowest empty state are means over any states that are degenerate with them. Those within 0.3 eV can differ, since a flatter band nearby can outweigh that state.", "The rest of the states lies in shells that aren't named, such as most elements' outer s, or in no orbital, as between the atoms. Most metals' empty p shells aren't projected on, so their neighbours' counts and shares take in part of that weight.", "The d shells of Sc and Pu are wide enough to take in part of the neighbours' states, so their weight in the filled states can be too high.", "These states are calculated without spin–orbit coupling, which would split Rb 4p.", "The remaining notes are on the crystal's structure and ground state.", "A partly filled 5f shell has several states in r²SCAN, and a calculation can end in one that is up to 0.1 eV per atom above the lowest, with another gap and another ranking of the magnetic orders.", "r²SCAN puts the filled 5f levels of plutonium too high and the empty ones too low, so the real gap may be much wider than r²SCAN's.", "With spin–orbit coupling a gap in r²SCAN+rVV10 is usually too narrow, so it needn't be nearer the real one than the gap without.", "r²SCAN+rVV10 can choose the wrong magnetic order, or give one to a crystal that really has none."], "caution": "The crystal's structure or ground state is in some doubt; see the notes after the results.", "values": {"filled_shells": {"Rb 4p": {"electrons_per_atom": 6.0, "centre_eV": -11.68, "lower_mark_eV": -12.5, "upper_mark_eV": -11.4}, "Sc 3d": {"electrons_per_atom": 1.5, "centre_eV": null, "lower_mark_eV": null, "upper_mark_eV": -2.1}, "Pu 6d": {"electrons_per_atom": 2.1, "centre_eV": null, "lower_mark_eV": null, "upper_mark_eV": -2.5}, "Pu 5f": {"electrons_per_atom": 5.3, "centre_eV": -0.55, "lower_mark_eV": -2.2, "upper_mark_eV": 0.0}, "S 3p": {"electrons_per_atom": 4.9, "centre_eV": -2.88, "lower_mark_eV": -4.1, "upper_mark_eV": -1.9}}, "shares_within_0.3_eV_of_the_valence_band_top_percent": {"Pu 5f": 93, "S 3p": 5, "Sc 3d": 1, "the rest": 1}, "shares_within_0.3_eV_of_the_conduction_band_bottom_percent": {"Pu 5f": 75, "Sc 3d": 11, "S 3p": 7, "Pu 6d": 2, "the rest": 5}, "shares_of_the_highest_filled_state_percent": {"Pu 5f": 97, "S 3p": 2}, "shares_of_the_lowest_empty_state_percent": {"Pu 5f": 85, "Sc 3d": 8, "S 3p": 3, "the rest": 4}, "other_spins_edge_below_the_valence_band_top_eV": 1.38, "other_spins_edge_above_the_conduction_band_bottom_eV": 0.19, "top_and_bottom_have_opposite_spins": false}, "structure": {"cell": {"a": 6.813, "b": 11.86, "c": 7.898, "beta": 106.84}, "sites": [["Rb", "2a", 0, 0, 0], ["Rb", "4g", 0, 0.3366, 0], ["Sc", "4h", 0, 0.167, 0.5], ["Pu", "2d", 0, 0.5, 0.5], ["S", "4i", 0.2118, 0, 0.6868], ["S", "8j", 0.2376, 0.3243, 0.688]], "relaxed_in": "r²SCAN+rVV10", "starting_structure": "a calculated one from the Alexandria database"}, "ground_state": {"method": "r²SCAN+rVV10", "program": "our DFT code", "energy_above_hull_meV_per_atom": 12, "magnetic_order": "ferromagnetic", "kind_of_order_is_decided_in_this_method": false}, "notes_on_the_results": {"notes": ["Part of Sc 3d lies far down, among the s bands, which pull its lower mark down to −9.2 eV, and can pull its centre too, which comes out at −3.32 eV, so neither is given as a value.", "Part of Pu 6d lies far down, among the s bands, which pull its lower mark down to −12.9 eV, and can pull its centre too, which comes out at −5.49 eV, so neither is given as a value.", "The highest energy at which Rb 4p holds most of the states is −11.05 eV, and the next band begins 6.30 eV above that.", "The remaining notes are on the crystal's structure and ground state.", "The ground state's moments on plutonium are the spins alone, without the orbital moments that spin–orbit coupling brings. The real moments on plutonium, and their order, may be quite different, or they may vanish.", "The magnetic order is undecided, since the lowest states are too close to rank with confidence.", "The gap depends on the order: in r²SCAN+rVV10 and on the same k-points, another state, with opposed spins and no net moment, has a gap that is 0.06 eV wider."]}, "run_times": {"this_property": ["Our DFT code, r²SCAN+rVV10 single point with density of states (12 atoms, 100 k-points, 800-point k-mesh for the density of states, spin-polarised): 1.8 min on 16 vCPUs (Intel Xeon)."]}}